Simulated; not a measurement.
{"formula": "ZnNiPt2O6", "space_group": "Cmmm", "property": "orbital make-up of the electronic states", "method": {"name": "r²SCAN+U (U = 2.4 eV on Ni), with Löwdin's projections of the states", "program": "our DFT code", "known_error": "In our tests on eleven compounds of Cr to Ni, VASP's U, which acts on other orbitals than our DFT code's, gave the d states 1 to 9 points more of the valence edge, in one made the lowest empty state another band's, and moved the d states' centre up by up to 0.4 eV and the anion's p down by up to 0.6 in the five where those were compared, while another choice of orbitals often changes a share by 10 to 60% of itself."}, "notes": ["Our DFT code projects the states on free atoms' orbitals, made orthogonal by Löwdin's method, and our own script averages over energy, so counts and shares are approximate.", "A shell's centre is the mean energy of the middle 80% of its filled states, over all its element's atoms, and its marks are the means around their 10% and 90% points. Its count includes its share of the bonds, so a formally empty shell has one too.", "What a shell has below the lowest energy that is counted, as in the 2s bands of N, O and F, is left out, so its count can be short.", "In our tests against measurement (in arXiv:1505.05245 and arXiv:2007.11150), r²SCAN put the d states of Zn and Cd 1.6 to 3.2 eV too high.", "Energies are from the valence-band top, and states are counted down to −12 eV, or −17 for Zn 3d. A shell may have gaps between its marks, so its centre is a mean and needn't be a level. Weight in a distant band can pull a mark far out, and the centre too.", "The U lowers the filled states of the shell that it acts on and raises the empty ones, so these figures depend on its size.", "The shares of the highest filled and the lowest empty state are means over any states that are degenerate with them. Those within 0.3 eV can differ, since a flatter band nearby can outweigh that state.", "The rest of the states lies in shells that aren't named, such as most elements' outer s, or in no orbital, as between the atoms. Most metals' empty p shells aren't projected on, so their neighbours' counts and shares take in part of that weight.", "These states are calculated without spin–orbit coupling, which would split Pt 5d.", "The remaining notes are on the crystal's structure and ground state.", "In a compound of low-spin Fe, Co or Ni without moments, the gap in r²SCAN+U can be too wide as well as too narrow."], "values": {"filled_shells": {"Zn 3d": {"electrons_per_atom": 9.9, "centre_eV": -5.31, "lower_mark_eV": -6.5, "upper_mark_eV": -3.8}, "Ni 3d": {"electrons_per_atom": 8.4, "centre_eV": -2.17, "lower_mark_eV": -5.4, "upper_mark_eV": -1.0}, "Pt 5d": {"electrons_per_atom": 7.6, "centre_eV": -4.21, "lower_mark_eV": -7.7, "upper_mark_eV": -1.2}, "O 2p": {"electrons_per_atom": 5.0, "centre_eV": -4.65, "lower_mark_eV": -7.7, "upper_mark_eV": -1.3}}, "shares_within_0.3_eV_of_the_valence_band_top_percent": {"O 2p": 62, "Pt 5d": 28, "Zn 3d": 8, "the rest": 1}, "shares_within_0.3_eV_of_the_conduction_band_bottom_percent": {"Pt 5d": 40, "O 2p": 28, "Ni 3d": 19, "the rest": 13}, "shares_of_the_highest_filled_state_percent": {"O 2p": 63, "Pt 5d": 28, "Zn 3d": 8, "the rest": 1}, "shares_of_the_lowest_empty_state_percent": {"Pt 5d": 38, "O 2p": 29, "Ni 3d": 24, "the rest": 9}}, "structure": {"cell": {"a": 6.932, "b": 9.758, "c": 3.136}, "sites": [["Zn", "2a", 0, 0, 0], ["Ni", "2b", 0.5, 0, 0], ["Pt", "4f", 0.25, 0.25, 0.5], ["O", "4j", 0, 0.1448, 0.5], ["O", "8p", 0.1971, 0.3739, 0]], "relaxed_in": "r²SCAN+U (U = 2.4 eV on Ni)", "starting_structure": "a calculated one, made by putting other elements into a structure from the Materials Project or the Crystallography Open Database and relaxing it with the learned potential PET-OMat"}, "ground_state": {"method": "r²SCAN+U", "program": "our DFT code", "energy_above_hull_meV_per_atom": 51, "magnetic_order": "none"}, "run_times": {"this_property": ["Our DFT code, r²SCAN+U single point with density of states (10 atoms, 200 k-points, 1,800-point k-mesh for the density of states): 21 s on 16 vCPUs (AMD EPYC)."]}}